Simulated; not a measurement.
{"formula": "CuIrS2", "space_group": "P2/m", "property": "orbital make-up of the electronic states", "method": {"name": "r²SCAN, with Löwdin's projections of the states", "program": "our DFT code", "known_error": "In our tests on 61 crystals, our DFT code and VASP agreed within 0.05 eV on a centre and 1 point on a share nine times in ten, but another choice of orbitals often changes a share by 10 to 60% of itself, and typically moves a centre by 0.1 eV, or by 0.3 for an early metal's d and 0.7 for a metal's p."}, "notes": ["Our DFT code projects the states on free atoms' orbitals, made orthogonal by Löwdin's method, and our own script averages over energy, so counts and shares are approximate.", "A shell's centre is the mean energy of the middle 80% of its filled states, over all its element's atoms, and its marks are the means around their 10% and 90% points. Its count includes its share of the bonds, so a formally empty shell has one too.", "Energies are from the valence-band top, and states are counted down to −12 eV, or −17 for S 3p. A shell may have gaps between its marks, so its centre is a mean and needn't be a level. Weight in a distant band can pull a mark far out, and the centre too.", "The shares of the highest filled and the lowest empty state are means over any states that are degenerate with them. Those within 0.3 eV can differ, since a flatter band nearby can outweigh that state.", "The rest of the states lies in shells that aren't named, such as most elements' outer s, or in no orbital, as between the atoms. At the lowest empty state it is so large that the named shells are a poor description. Most metals' empty p shells aren't projected on, so their neighbours' counts and shares take in part of that weight.", "These states are calculated without spin–orbit coupling, which would split Ir 5d.", "The remaining notes are on the crystal's structure and ground state.", "r²SCAN puts Cu's and Ag's filled d levels too high, so such a compound's gap is typically 0.6 to 1.1 eV too narrow, and can close."], "values": {"filled_shells": {"Cu 3d": {"electrons_per_atom": 9.7, "centre_eV": -2.65, "lower_mark_eV": -4.3, "upper_mark_eV": -1.6}, "Ir 5d": {"electrons_per_atom": 7.6, "centre_eV": -3.39, "lower_mark_eV": -6.7, "upper_mark_eV": -1.2}, "S 3p": {"electrons_per_atom": 4.5, "centre_eV": -5.07, "lower_mark_eV": -7.4, "upper_mark_eV": -1.4}}, "shares_within_0.3_eV_of_the_valence_band_top_percent": {"Ir 5d": 36, "S 3p": 33, "Cu 3d": 25, "the rest": 6}, "shares_within_0.3_eV_of_the_conduction_band_bottom_percent": {"Ir 5d": 43, "S 3p": 26, "Cu 3d": 3, "the rest": 27}, "shares_of_the_highest_filled_state_percent": {"Ir 5d": 36, "S 3p": 33, "Cu 3d": 24, "the rest": 8}, "shares_of_the_lowest_empty_state_percent": {"Ir 5d": 43, "S 3p": 11, "Cu 3d": 5, "the rest": 40}}, "structure": {"cell": {"a": 6.173, "b": 3.582, "c": 6.281, "beta": 104.88}, "sites": [["Cu", "2m", 0.4442, 0, 0.1964], ["Ir", "1a", 0, 0, 0], ["Ir", "1f", 0, 0.5, 0.5], ["S", "2m", 0.193, 0, 0.7156], ["S", "2n", 0.2054, 0.5, 0.2269]], "relaxed_in": "r²SCAN", "starting_structure": "a calculated one from the Alexandria database"}, "ground_state": {"method": "r²SCAN", "program": "our DFT code", "energy_above_hull_meV_per_atom": 87, "magnetic_order": "none"}, "run_times": {"this_property": ["Our DFT code, r²SCAN single point with density of states (8 atoms, 200 k-points, 1,440-point k-mesh for the density of states): 36 s on 16 vCPUs (Intel Xeon)."]}}